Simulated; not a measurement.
{"formula": "La3Ni2PtSn3", "space_group": "P-62m", "property": "relaxed structure and formation energy", "method": {"name": "r²SCAN", "program": "dft", "known_error": "On alloys and other crystals with few anions or none in our tests, it missed measured formation enthalpies by 0.05 eV per atom and volumes by 1.5% on average. Its competing phases and elements may have used any of our builds. Put on one zero, their energies agreed within 0.13 meV per atom in nine of ten, but about one magnetic run in fifty ended in another state."}, "notes": ["A learned potential took the relaxation's first steps, and DFT finished it. No distortion of lower symmetry was looked for, except any that an order of spins or orbitals brings, so the crystal may be unstable against one.", "The values with spin–orbit coupling rest on a further run, with no atom moved. All the others leave it out.", "The hull is built from a list of measured and predicted phases of these elements, in the same method. Most of those were relaxed by a learned potential and then loosely by DFT, which in a few left the potential's cell as it was.", "In our tests the cohesive energies of 22 transition metals missed by 0.4 eV per atom on average, and a compound carries its elements' errors in proportion.", "The states at the Fermi level are averaged over about 0.1 eV.", "The formation energy is relative to double hcp La, ferromagnetic fcc Ni, fcc Pt and grey Sn.", "Our list of phases has no other structure of this formula, so none was compared.", "r²SCAN puts grey tin, the reference for Sn, about 0.1 eV per atom too far below white tin, the metal (against the real difference in Mehl et al., arXiv:2010.07168). So a metal's formation energy can be about 0.1 eV too high for each Sn atom, as our fit to measured intermetallics also finds, with a wide scatter. That changes its energy above the hull only where elemental Sn is a competing phase."], "values": {"formation_energy_eV_per_atom": -0.779, "energy_above_hull_meV_per_atom": 55, "cohesive_energy_eV_per_atom": 4.84, "band_gap_eV": 0.0, "states_at_fermi_level_per_eV_per_atom": 0.26, "unenhanced_sommerfeld_coefficient_mJ_per_K2_per_mol_of_atoms": 0.6, "density_g_per_cm3": 8.78, "volume_Å3_per_atom": 22.8, "magnetic_order": "none", "formation_energy_with_spin_orbit_eV_per_atom": -0.774, "band_gap_with_spin_orbit_eV": 0.0, "states_at_fermi_level_with_spin_orbit_per_eV_per_atom": 0.26, "dimensions_of_bonding": 3, "is_polar": false, "nearest_neighbours_Å": {"Pt–Sn": 2.84, "Ni–Sn": 2.85, "La–Ni": 3.08}, "neighbours": {"La": "4 Ni at 3.08 Å, 1 Pt at 3.14 Å, 6 Sn (2 at 3.24 and 4 at 3.45 Å) and 4 La at 3.91 Å", "Ni": "3 Sn at 2.85 Å and 6 La at 3.08 Å", "Pt": "6 Sn at 2.84 Å and 3 La at 3.14 Å", "Sn": "2 Pt at 2.84 Å, 2 Ni at 2.85 Å, 6 La (2 at 3.24 and 4 at 3.45 Å) and 2 Sn at 3.30 Å"}, "lowest_mixture_of_other_formulas": [{"formula": "La3NiPt2Sn3", "space_group": "P-62m", "share_of_atoms": 0.5, "formation_energy_eV_per_atom": -1.017, "structure_is_from": "OQMD"}, {"formula": "La4Ni2Sn5", "space_group": "C2/m", "share_of_atoms": 0.319, "formation_energy_eV_per_atom": -0.776, "structure_is_by_analogy": true}, {"formula": "LaNi5", "space_group": "P6/mmm", "share_of_atoms": 0.13, "formation_energy_eV_per_atom": -0.235, "structure_is_from": "the Materials Project"}, {"formula": "La4Sn3", "space_group": "I-43d", "share_of_atoms": 0.051, "formation_energy_eV_per_atom": -0.931, "structure_is_by_analogy": true}], "energy_above_that_mixture_meV_per_atom": 55}, "structure": {"cell": {"a": 7.514, "c": 4.196}, "sites": [["La", "3f", 0.4173, 0, 0], ["Ni", "2d", "1/3", "2/3", 0.5], ["Pt", "1a", 0, 0, 0], ["Sn", "3g", 0.7462, 0, 0.5]], "relaxed_in": "r²SCAN", "before_relaxation": {"source": "a calculated one from the Open Quantum Materials Database", "space_group": "P-62m", "cell": {"a": 7.555, "c": 4.195}, "sites": [["La", "3f", 0.4168, 0, 0], ["Ni", "2d", "1/3", "2/3", 0.5], ["Pt", "1a", 0, 0, 0], ["Sn", "3g", 0.7457, 0, 0.5]]}}, "notes_on_the_results": {"notes": ["No lower state came from starting with parallel or opposed spins."]}, "run_times": {"relaxation_and_ground_state": ["The learned potential PET-OMat, first guess at the structure, which DFT may not use (9 atoms): 8 s on 4 vCPUs (AMD EPYC).", "r²SCAN single point, 9 runs (9 atoms): from 14 s (250 k-points, light settings) to 28 s (225 k-points, spin-polarised, light settings) on 4 vCPUs (AMD EPYC), summing to 3.2 min.", "r²SCAN single point, 3 runs (18 atoms, spin-polarised, light settings): from 18 s (5×5×5 k-mesh) to 43 s (162 k-points) on 16 vCPUs (AMD EPYC), summing to 83 s.", "r²SCAN relaxation (9 atoms, 225 k-points, 5 steps): 25 s on 4 vCPUs (AMD EPYC).", "r²SCAN single point with band energies (9 atoms, 270 k-points, bands at 120 k-points): 19 s on 16 vCPUs (AMD EPYC).", "r²SCAN single point with density of states (9 atoms, 112 k-points, 896-point k-mesh for the density of states): 22 s on 4 vCPUs (AMD EPYC).", "r²SCAN+SOC single point with density of states (9 atoms, 112 k-points, 896-point k-mesh for the density of states): 29 s on 16 vCPUs (AMD EPYC).", "Together these used 51 vCPU-minutes."]}}